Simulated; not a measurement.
{"formula": "ZrSnS3", "space_group": "Pnma", "property": "the electronic and static permittivities, Born charges and optical vibrations at Γ", "method": {"name": "the dielectric response, starting from the crystal as relaxed in revPBE", "program": "our DFT code", "run_in": "revPBE", "as_run": ["Our DFT code calculated the response to a field and the vibrations at Γ by perturbation theory in revPBE, for the relaxed crystal."], "by_quantity": ["birefringence: revPBE, of the electrons alone, at long wavelengths; in size", "refractive index: revPBE, of the electrons alone, at long wavelengths"], "in_general": "Perturbation theory gives the electronic permittivity and, except in most magnets, the Born charges. Where it can't take the ground state's functional, another stands in. Harmonic vibrations give the ions' part. Against measurements, r²SCAN's electronic permittivity was typically 5% off (HSE06's 2%), at worst 31% high or 66% low, and the top frequency 3%. Across 120 crystals, r²SCAN's static permittivity was typically 4% off below 20, and 21% above. Our DFT code gives the electrons' response and force constants. A repeat uses VASP. Our own scripts take slopes where runs give only forces or Berry phases, impose symmetry and sum rules, find the modes, and apply Gonze and Lee's formulas.", "caveats": ["In our tests r²SCAN's ε∞ was 7% above measurement in GaAs, but 29% in Cu₂O, whose band edge has d states."]}, "notes": ["Our DFT code calculated the response to a field and the vibrations at Γ by perturbation theory in revPBE, for the relaxed crystal."], "caution": "Some of these results are doubtful; see the notes after them.", "structure": {"cell": {"a": 10.953, "b": 3.764, "c": 17.812}, "sites": [["Zr", "4c", 0.1248, 0.25, 0.0496], ["Sn", "4c", 0.1401, 0.25, 0.6519], ["S", "4c", 0.0288, 0.25, 0.9167], ["S", "4c", 0.2218, 0.25, 0.5134], ["S", "4c", 0.2045, 0.25, 0.1867]], "relaxed_in": "revPBE", "starting_structure": "a measured one from the Crystallography Open Database"}, "values": {"electronic_permittivity": 4.53, "static_permittivity": null, "refractive_index": 2.129, "birefringence": 0.809, "lowest_optical_vibration_at_Γ_in_cm⁻¹": 4, "highest_vibration_at_Γ_without_the_longitudinal_shift_in_cm⁻¹": 315, "highest_vibration_at_Γ_with_the_longitudinal_shift_in_cm⁻¹": 317}, "notes_on_the_results": {"notes": ["Electronic permittivity ε∞, with the ions held: 3.59 along a, 6.78 along b and 3.22 along c, with a mean of 4.53. Well below the gap and above the vibrations, the mean gives a refractive index of 2.129, and the birefringence is 0.809. In revPBE, whose gaps are usually too narrow, the least direct gap is only 1.38 eV, so the index and the figures that follow from it may be too large. In our tests r²SCAN's ε∞ was 7% above measurement in GaAs, but 29% in Cu₂O, whose band edge has d states.", "Born charges in e, as means over directions: Zr +3.96 (principal values +1.19, +3.45 and +7.24), Sn +1.52 (principal values +0.80, +1.25 and +2.51), S1 −2.06 (principal values −3.64, −1.79 and −0.75), S2 −1.86 (principal values −3.54, −1.33 and −0.70), S3 −1.56 (principal values −2.57, −1.46 and −0.65).", "The static permittivity is too unsure to count as a result. A polar vibration, at 6 cm⁻¹, is too near zero to tell whether the crystal would distort, since for such a vibration a real frequency under 20 cm⁻¹ can't be told from an imaginary one. As calculated, the static permittivity would be 5.44 along a, 34.0 along b and 5.04 along c, with a mean of 14.8. The polar vibrations' mean frequency, weighted by what each adds and taken over inverse squares, is only roughly 25 cm⁻¹.", "Optical vibrations at Γ, without the longitudinal shift, run from 4 to 315 cm⁻¹, and number 57. The lowest one's kinetic energy is 39% Sn, 31% S and 30% Zr, and the highest one's 64% S and 31% Zr. With the field that a long polar wave brings, the highest frequency in any direction is 317 cm⁻¹."], "on_the_method": {"caveats": ["In revPBE, whose gaps are usually too narrow, the least direct gap is only 1.38 eV, so the index and the figures that follow from it may be too large.", "The static permittivity is too unsure to count as a result. A polar vibration, at 6 cm⁻¹, is too near zero to tell whether the crystal would distort, since for such a vibration a real frequency under 20 cm⁻¹ can't be told from an imaginary one.", "Its layers, chains or molecules are all but unbound in this functional, so its volume probably depends on where the relaxation stopped."]}}, "run_times": {"this_calculation": ["Our DFT code, revPBE DFPT Γ-point phonons, permittivity and Born charges with their ground state (20 atoms, 32 k-points, further k-points of its own for the field's response): 2.3 min on 16 vCPUs (AMD EPYC).", "Our DFT code, revPBE DFPT Γ-point phonons with their ground state (20 atoms, 120 k-points): 3.2 min on 16 vCPUs (Intel Xeon).", "Together these used 88 vCPU-minutes."]}}